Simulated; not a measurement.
{"formula": "LiCaPdF6", "space_group": "P4_2nm", "property": "electric field gradients and quadrupole couplings", "method": {"name": "r²SCAN", "program": "dft", "known_error": "In our tests on 74 crystals, none a known magnet or with a U, 83 quadrupole couplings lay typically 10% from the measured ones, but small ones can be far off, and in four salts with nearly degenerate d orbitals Fe's Mössbauer splittings were mostly 1.6 to 3 times too large."}, "notes": ["The gradients are for atoms at rest. Vzz is the tensor's principal value of largest size. A coupling is the size of eQVzz/h, for the isotope's tabulated quadrupole moment Q (Stone, IAEA, INDC(NDS)-0833, 2021). A site's number counts its element's sites in the structure's order.", "The gradients are those of the magnetic state, whose order, uneven filling of the orbitals or slight distortion can give a site a gradient or an asymmetry that the structure's symmetry forbids. Where it makes a site's atoms differ, the largest is given. An NQR line leaves out the hyperfine field of that order, which would split it.", "The remaining notes are on the crystal's structure and ground state.", "r²SCAN can choose the wrong magnetic order, or give one to a crystal that really has none."], "caution": "Some of these results are doubtful; see the notes after them.", "structure": {"cell": {"a": 4.852, "c": 9.979}, "sites": [["Li", "2a", 0, 0, 0], ["Ca", "2a", 0, 0, 0.3482], ["Pd", "2a", 0, 0, 0.6777], ["F", "4c", 0.1818, 0.1818, 0.8451], ["F", "4c", 0.2061, 0.2061, 0.5235], ["F", "4c", 0.2184, 0.2184, 0.1744]], "relaxed_in": "r²SCAN", "starting_structure": "a calculated one from the Alexandria database"}, "values": {"sites": {"Li": {"Vzz_1e21_V_per_m2": -0.075, "asymmetry": 0.28, "Vzz_axis": "at right angles to c (towards a neighbouring F)", "isotope": "7Li", "quadrupole_coupling_size_MHz": 0.073, "highest_NQR_line_MHz": 0.037}, "Ca": {"Vzz_1e21_V_per_m2": -2.56, "asymmetry": 0.91, "isotope": "43Ca", "quadrupole_coupling_size_MHz": 2.53, "highest_NQR_line_MHz": 0.494}, "Pd": {"Vzz_1e21_V_per_m2": null}, "F1": {"Vzz_1e21_V_per_m2": 10.8, "asymmetry": 0.19}, "F2": {"Vzz_1e21_V_per_m2": 12.3, "asymmetry": 0.33}, "F3": {"Vzz_1e21_V_per_m2": 19.1, "asymmetry": 0.16}}}, "ground_state": {"method": "r²SCAN", "program": "dft", "energy_above_hull_meV_per_atom": 69, "magnetic_order": "ferromagnetic", "kind_of_order_is_decided_in_this_method": false}, "notes_on_the_results": {"notes": ["In 10²¹ V/m², Vzz comes out as +18.5 (asymmetry 0.38) at Pd. That isn't given as a value, since it's what is left of large parts that cancel, on which our codes have disagreed.", "Where the asymmetry is near 1, Vzz's sign and axis say little.", "The remaining notes are on the crystal's structure and ground state.", "The magnetic order is undecided, since the lowest states are too close to rank with confidence.", "Without a U, the gap in r²SCAN of a compound with moments on an open d shell can be several times too narrow."]}, "run_times": {"this_property": ["r²SCAN single point with electric field gradients (18 atoms, 200 k-points, spin-polarised): 28 s on 16 vCPUs (Intel Xeon)."]}}